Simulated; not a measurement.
{"formula": "V8Mn2Fe", "space_group": "C2/m", "property": "Bader charges", "method": {"name": "r²SCAN, with Bader's analysis of the density", "program": "our DFT code", "known_error": "In our tests on over 100 crystals, our DFT code's and VASP's mean charges of an element differed by 0.01 e in the median, and by about 0.3 e at most, in perchlorates, where our DFT code's match a calculation with all the electrons."}, "notes": ["Sites are numbered by element in the order of the structure's list, and are given only where an element's atoms differ by 0.05 e or more.", "A Bader charge is not an oxidation state: in a salt it's usually smaller, and in an alloy it also counts how the atoms share the space.", "Our own script averages the atoms' charges, and gives any maximum of the density on a bond between two like atoms of a non-metal or metalloid to those atoms.", "Electrons between the atoms, as in an electride, count as an atom's unless the density has a maximum there.", "The remaining notes are on the crystal's structure and ground state.", "r²SCAN puts the magnetic metals Cr, Fe and Co too low in energy beside many of their compounds, so one that has been made can seem unstable, most of all where that element is among its competing phases.", "r²SCAN can give a metal moments that are too large, or that the real one lacks, and can choose the wrong order."], "structure": {"cell": {"a": 12.22, "b": 4.081, "c": 6.427, "beta": 121.09}, "sites": [["V", "4i", 0.0936, 0, 0.4534], ["V", "4i", 0.1808, 0, 0.9149], ["V", "4i", 0.3628, 0, 0.8143], ["V", "4i", 0.4525, 0, 0.2739], ["Mn", "4i", 0.2722, 0, 0.3656], ["Fe", "2a", 0, 0, 0]], "relaxed_in": "r²SCAN", "starting_structure": "a calculated one from the Alexandria database"}, "values": {"mean_charges_e": {"V": 0.38, "Mn": -0.9, "Fe": -1.21}, "charges_of_unlike_sites_e": {"V1": 0.45, "V2": 0.3, "V3": 0.54, "V4": 0.22}, "mean_basin_volumes_Å3": {"V": 11.6, "Mn": 14.6, "Fe": 15.4}}, "ground_state": {"method": "r²SCAN", "program": "our DFT code", "energy_above_hull_meV_per_atom": 21, "magnetic_order": "ferrimagnetic"}, "run_times": {"this_property": ["Our DFT code, r²SCAN single point with Bader charges (11 atoms, 648 k-points, spin-polarised): 2.0 min on 16 vCPUs (Intel Xeon)."]}}